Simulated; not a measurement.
{"material": "P6₃/mmc AuSn(10-11) on I4₁/amd MoB(001)", "family": "joints between two conductors", "design": {"substrate": "MoB", "film": "AuSn", "fit": 1}, "method": "One abrupt interface between two stoichiometric slabs in vacuum, at 0 K, with the film strained to the substrate. Indices are on the axes of each space group's standard setting. Each crystal was relaxed beforehand in r²SCAN+rVV10 in VASP. The learned potential PET-MAD ranked its faces and endings, and with D3 chose the arrangement, and but for magnetic metals and some other magnets set the film's thinning and inner displacements and each slab's far face, which DFT holds as they are. r²SCAN+rVV10 in our DFT code (PAW, 480 eV, dipole correction) relaxed up to 6 Å on each side of the interface, and the same atoms of each slab alone, for up to three pairs of endings. The values are those of the pair with the highest work of separation less the cost of its two cuts, which is the potential's less what the bare slabs gain in DFT.", "check_against_measurements": {"summary": "The works were compared with published values for 30 pairs. The 6 pairs of solid elements, whose values rest on estimated surface energies, were 0.27 J/m² off (root mean square), but the 24 of a metal on a carbide, nitride or boride, mostly measured as liquid drops and then raised by 28% (the median by which the solid metals' calculated surface energies exceed their liquids' measured surface tensions), were 1.3 J/m² too high on average, and their differences hardly beat predicting none (1.15 against 1.26 J/m²). The work functions of 41 faces, nearly all of elements, were 0.31 eV off, and 0.11 eV too low on average. Works between other compounds, and the distance, are unchecked. About a fifth of the library was added after this comparison: most of its magnets, ordered alloys and semimetals, every crystal of over 24 atoms, and those with Pr, Nd or a noble gas.", "properties": {"work of separation": {"bar": "missed, with an error in a change of 1.18 J/m², against a bar of 0.45 and 1.44 for predicting no change", "least_change_taken_as_resolved": "1.45 J/m²"}, "contact potential": {"bar": "missed, with an error in a change of 0.41 eV, against a bar of 0.30 and 0.82 for predicting no change", "least_change_taken_as_resolved": "0.45 eV"}}}, "warnings": ["Nothing tests how far the two crystals would react in time, or whether this interface could be grown. Other faces, endings or oxygen contents can give very different values."], "substrate": {"formula": "MoB", "space_group": "I4_1/amd", "lattice_lengths_A": [3.115, 3.115, 16.951], "face": "(001)", "cells_in_the_ending": 1, "outer_planes_before_relaxing": "B, Mo at 0.7 Å, Mo at 2.5 Å", "on_the_relaxed_bare_face": "each element's outermost atom lies at a depth of 0.0 Å for B and 0.4 Å for Mo", "bare_work_function_eV": 4.67}, "film": {"formula": "AuSn", "space_group": "P6_3/mmc", "lattice_lengths_A": [4.334, 4.334, 5.586], "face": "(10-11)", "cells_in_the_ending": 1, "outer_planes_before_relaxing": "AuSn, Sn at 0.5 Å, Au at 1.8 Å", "on_the_relaxed_bare_face": "each element's outermost atom lies at a depth of 0.0 Å for Sn and 0.4 Å for Au", "note": "The lattice lengths are the unstrained crystal's, and the bare levels the strained film's.", "bare_work_function_eV": 4.37}, "fit": "1 cell of AuSn(10-11) on 3 of MoB(001), with [1-210] along [1-10], in 29.1 Å² and 52 atoms; the film is strained by +1.6% and −1.8% in the plane and +0.3% along its normal", "values": {"work_of_separation_J_per_m2": 2.24, "shortest_distance_across_A": 2.46, "contact_potential_eV": -0.3}, "standard_errors": {}, "definitions": {"work_of_separation_J_per_m2": "The energy to part the interface into two relaxed slabs, with the film still strained.", "shortest_distance_across_A": "The shortest distance between an atom of the substrate and one of the film.", "contact_potential_eV": "The film's work function less the substrate's, on the bare faces that join."}, "search": ["the learned potential PET-MAD, with D3's dispersion, relaxed 32 placings of 2 pairs of endings, and has a work of separation of 2.38 J/m² for this one", "MoB ends, before relaxing and in one cell of its face, in B, Mo at 0.7 Å, Mo at 2.5 Å", "AuSn ends, before relaxing and in one cell of its face, in AuSn, Sn at 0.5 Å, Au at 1.8 Å"], "other_endings": ["in the same DFT with AuSn ending in Au, AuSn at 1.4 Å, Sn at 1.8 Å, which ranks 0.15 J/m² behind: contact potential −0.03 eV and work of separation 2.09 J/m², with a bare work function of 4.64 eV for AuSn and Au–B nearest across (its joined cell's furthest atom, of Sn, moved 0.75 Å)"], "bonding": "shortest distance across 2.46 Å (Sn–B, the film's atom first); contacts within 1.17 times their covalent radii and 0.7 Å of both atoms' shortest: Sn–B 10.3 per nm² at 2.46–2.60 Å, Au–B 6.9 per nm² at 2.51–2.56 Å, Sn–Mo 13.7 per nm² at 2.83–3.07 Å, Au–Mo 6.9 per nm² at 2.88–2.97 Å", "structure": {"cell_A": [[3.115, 3.115, 0.0], [-6.23, 3.115, 0.0], [0.0, 0.0, 38.4]], "symbols": "B Mo Mo B B Mo Mo B B Mo Mo B B Mo Mo B B Mo Mo B B Mo Mo B B Mo Mo B B Mo Mo B B Mo Mo B Au Sn Au Sn Au Sn Au Sn Au Sn Au Sn Au Sn Au Sn", "substrate_atoms": 36, "positions_from_the_learned_potential_A": [[-1.56, 3.12, 7.38], [-3.12, 1.56, 7.71], [-1.56, 3.11, 9.61], [-0.0, 4.67, 10.24], [-1.56, 4.67, 11.31], [-3.12, 3.12, 12.01], [-1.56, 4.67, 13.79], [-3.11, 3.11, 14.49], [-3.12, 4.67, 15.54], [-4.67, 3.11, 16.21], [-3.12, 4.66, 18.04], [-4.71, 3.1, 18.51], [-4.67, 3.12, 7.38], [-3.12, 4.67, 7.71], [-4.67, 3.11, 9.61], [-3.12, 4.67, 10.24], [1.56, 1.56, 11.31], [-0.0, 0.0, 12.01], [1.56, 1.56, 13.79], [3.11, 3.11, 14.5], [-0.0, 1.56, 15.54], [1.55, 3.12, 16.22], [-0.0, 1.57, 18.06], [1.59, 3.12, 18.55], [1.56, 3.12, 7.38], [-0.0, 1.56, 7.71], [1.56, 3.11, 9.61], [-0.0, 1.56, 10.24], [-1.56, 1.56, 11.31], [-0.0, 3.12, 12.01], [-1.56, 1.56, 13.79], [-0.0, 3.11, 14.5], [-0.0, 4.67, 15.53], [-1.56, 3.11, 16.21], [0.01, 4.66, 18.11], [-1.55, 3.12, 18.51], [-0.94, 4.02, 31.02], [0.8, 2.29, 30.13], [-2.71, 5.8, 29.85], [-3.03, 3.0, 29.59], [-1.22, 1.2, 28.28], [-2.59, 5.69, 26.92], [-2.89, 2.87, 26.75], [-0.05, 3.15, 26.54], [-4.53, 4.51, 25.19], [-2.72, 2.69, 23.97], [0.1, 3.0, 23.61], [-0.23, 0.2, 23.36], [-1.59, 4.66, 22.22], [0.21, 2.93, 20.64], [-0.06, 0.05, 20.46], [-3.23, 3.2, 20.5]], "relaxed_positions_A": [[-1.56, 3.12, 7.38], [-3.12, 1.56, 7.71], [-1.56, 3.11, 9.61], [-0.0, 4.67, 10.24], [-1.56, 4.67, 11.31], [-3.12, 3.12, 12.01], [-1.56, 4.67, 13.79], [-3.12, 3.12, 14.51], [-3.12, 4.67, 15.54], [-4.67, 3.12, 16.22], [-3.12, 4.66, 18.07], [-4.7, 3.11, 18.52], [-4.67, 3.12, 7.38], [-3.12, 4.67, 7.71], [-4.67, 3.11, 9.61], [-3.12, 4.67, 10.24], [1.56, 1.56, 11.31], [-0.0, 0.0, 12.01], [1.55, 1.56, 13.79], [3.11, 3.12, 14.51], [-0.0, 1.56, 15.54], [1.55, 3.12, 16.22], [-0.01, 1.57, 18.1], [1.58, 3.12, 18.53], [1.56, 3.12, 7.38], [-0.0, 1.56, 7.71], [1.56, 3.11, 9.61], [-0.0, 1.56, 10.24], [-1.56, 1.56, 11.31], [-0.0, 3.12, 12.01], [-1.56, 1.56, 13.79], [-0.0, 3.12, 14.51], [-0.0, 4.67, 15.54], [-1.56, 3.11, 16.23], [-0.0, 4.67, 18.11], [-1.56, 3.12, 18.53], [-0.9, 4.02, 31.06], [0.84, 2.29, 30.18], [-2.67, 5.8, 29.9], [-2.99, 3.0, 29.63], [-1.19, 1.2, 28.32], [-2.55, 5.69, 26.97], [-2.85, 2.87, 26.8], [-0.01, 3.15, 26.58], [-4.49, 4.51, 25.24], [-2.7, 2.69, 23.99], [0.13, 3.0, 23.66], [-0.19, 0.2, 23.41], [-1.56, 4.63, 22.23], [0.23, 2.95, 20.64], [-0.04, 0.07, 20.55], [-3.25, 3.22, 20.51]], "largest_force_eV_per_A": 0.036}, "run_times": ["structure search with the learned potential PET-MAD and D3 (52 atoms): 115 s on 16 vCPUs (Intel Xeon).", "r²SCAN+rVV10 relaxation of a slab in our DFT code, 5 runs (16 to 52 atoms): 35 to 131 s each on 16 vCPUs (AMD EPYC).", "r²SCAN+rVV10 single point of a slab in our DFT code, 5 runs (16 to 52 atoms): 23 to 110 s each on 16 vCPUs (AMD EPYC, Intel Xeon)."]}